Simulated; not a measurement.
{"formula": "Sc4PdPt5", "space_group": "C2/m", "property": "Bader charges", "method": {"name": "r²SCAN, with Bader's analysis of the density", "program": "our DFT code", "known_error": "In our tests on over 100 crystals, our DFT code's and VASP's mean charges of an element differed by 0.01 e in the median, and by about 0.3 e at most, in perchlorates, where our DFT code's match a calculation with all the electrons."}, "notes": ["Sites are numbered by element in the order of the structure's list, and are given only where an element's atoms differ by 0.05 e or more.", "A Bader charge is not an oxidation state: in a salt it's usually smaller, and in an alloy it also counts how the atoms share the space.", "Our own script averages the atoms' charges, and gives any maximum of the density on a bond between two like atoms of a non-metal or metalloid to those atoms.", "Electrons between the atoms, as in an electride, count as an atom's unless the density has a maximum there.", "The values leave out spin–orbit coupling."], "values": {"mean_charges_e": {"Sc": 1.69, "Pd": -0.4, "Pt": -1.27}, "charges_of_unlike_sites_e": {"Pt1": -0.82, "Pt2": -1.59, "Pt3": -1.19}, "mean_basin_volumes_Å3": {"Sc": 10.3, "Pd": 17.8, "Pt": 23.5}}, "structure": {"cell": {"a": 15.156, "b": 4.383, "c": 5.396, "beta": 99.54}, "sites": [["Sc", "4i", 0.1733, 0, 0.3295], ["Sc", "4i", 0.3886, 0, 0.2095], ["Pd", "2a", 0, 0, 0], ["Pt", "2c", 0, 0, 0.5], ["Pt", "4i", 0.2339, 0, 0.8358], ["Pt", "4i", 0.4318, 0, 0.7277]], "relaxed_in": "r²SCAN", "starting_structure": "a calculated one from the Alexandria database"}, "ground_state": {"method": "r²SCAN", "program": "our DFT code", "energy_above_hull_meV_per_atom": 38, "magnetic_order": "none"}, "run_times": {"this_property": ["Our DFT code, r²SCAN single point with Bader charges (10 atoms, 576 k-points): 21 s on 16 vCPUs (AMD EPYC)."]}}